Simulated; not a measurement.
{"film": "amorphous In–Zn oxide (In:Zn = 1:2)", "defect": "an oxygen vacancy", "method": "Plane-wave PAW DFT in VASP 6.6.1, with the potentials In_d, Ga_d_GW, Zn, O and H, at 450 eV, in a periodic amorphous cell of about 72 metal atoms, made self-consistent at the one k-point (¼, ¼, ¼). Each run begins with a rough one in PBEsol, which in a charged cell gives a BRMIX warning, as it starts from neutral atoms. Every run is a single point at a structure that r²SCAN relaxed in our DFT code, in a cell that a learned potential had quenched. A defect's structure is a minimum from a search about one site. It needn't be the lowest there, nor its charge the stable one. The cell has one defect for about 100 O, and a uniform background cancels any charge. Its O are matched to the perfect film's by the least movement, which also names any vacant site, and a distance from the defect is from the nearest of that site and its H. The O K edge is the absorption of X-rays by one O's 1s electron, in the dipole approximation, as the mean of three polarisations. The cell is made self-consistent, without spin, with a whole 1s electron or half of one taken from that O and from the cell, in the meta-GGA r²SCAN or LAK. With that density held, the empty levels are found at four special k-points. A line's energy is its level, plus the cost in total energy of the whole hole in the same functional, plus one constant for each method, which puts crystalline ZnO's highest peak at 537.6 eV, the median of seven published spectra, which span 1.1 eV. Lines are Gaussians, 1 eV wide at half height, and there are no vibrations or excitations of a second electron. Everything is for 528 to 548 eV. The edge is where the cross-section first reaches 0.25 Mb, the mean energy is weighted by it, and a peak is a maximum that stands out by 3% of the highest. An initial-state shift is the depth of r²SCAN's 1s level with no hole, less the mean in the perfect cell. For that, the levels of the half of the atoms that lie furthest from the defect are aligned with the perfect cell's. The O is the hydroxyl's, or at a vacancy the one within 4 Å whose level the vacancy changes most, up or down. It's compared with the O at the same site of the perfect film. A film's spectrum would be the mean over all its O. The initial-state shifts aren't corrected for the charged defect's periodic images or background. In, Ga and Zn count as bonded to O within 2.65, 2.35 and 2.5 Å, and to H within 2.45, 2.2 and 2.25, and H to O within 1.3.", "film's_making": "The film is modelled by 7 cubic, periodic and stoichiometric cells of 156 atoms, with no surface and no hydrogen of their own. A learned potential cooled each from a melt, at 10 K/ps from 1,900 to 700 K, at no pressure. 1 more of this film's cells was dropped for beginning to crystallise. r²SCAN relaxed the cells to zero pressure, though a cube keeps a shear stress of about 1 GPa, and aged them: it put a vacancy (neutral, and +2) or a proton at each O, or a hydride beside each metal atom, relaxed, undid that and relaxed again, and kept any form that was over 0.04 eV lower with no O–O or metal–metal bond. A wider search can still find lower ones. A sputtered or ALD film isn't made so, and its structure may differ.", "known_errors": "At three sites in r²SCAN with a whole hole, a 3×3×3 mesh in place of the four k-points changed the cross-section by 1% on average, and moved the edge and peaks by at most 0.1 eV, though a faint peak can come or go. No larger cell was tried, and no second code has repeated a spectrum.", "lab_check": "Six measured peaks of crystalline β-Ga₂O₃, In₂O₃ and Mg(OH)₂ were compared with our nearest ones. On the scale that we had fixed beforehand, from the highest peaks of ZnO and MgO, r²SCAN's with a whole hole were 1.0 eV off on average, or 30% of the peaks' spacing, which misses our bar of 15%. That matched different peaks of MgO, so after seeing the spectra we set the scale here on ZnO alone. On it the miss is 0.5 eV (15%) with a whole hole in either functional, which is no fresh test. Half a hole does as well on the oxides, but gives no separate first peak in the hydroxide. The heights weren't checked, and we found no measured spectrum of a film like these or of a defect.", "series": "O K edges: oxygen vacancies in amorphous In–Zn oxide (In:Zn = 1:2)", "cell": {"name": "cell 4, site 102, from a later search", "atoms_with_no_defect": "In24 Zn48 O84", "side_Å": 12.48, "film's_density_g/cm³": 6.17}, "charge": "+2", "metals_about_the_vacant_site_in_the_perfect_film": "InZn3", "atoms_within_4_Å_of_the_defect_or_described_below,_by_their_numbers_in_this_cell,_xyz_in_Å": "the vacant site: 0.00 0.00 0.00; O 148: 0.23 1.42 -0.46; Zn 58: -1.74 0.75 -0.31; Zn 26: 0.50 0.43 -2.21; In 22: 0.72 1.57 1.55; O 124: -2.29 -1.11 0.01; O 129: 1.44 -0.40 2.11; Zn 40: -1.29 -1.55 -1.71; O 152: -1.50 0.37 -2.29; O 136: 0.65 -1.70 -2.18; Zn 52: 1.88 -1.99 0.96; Zn 56: -1.29 -2.46 1.08; O 98: 0.42 -3.18 0.42; O 119: -1.54 -1.34 2.75; O 121: -1.02 1.88 2.74; O 79: -2.64 2.25 0.43; Zn 29: 0.23 3.45 -0.87; Zn 57: 2.71 -1.25 -2.01; O 100: 2.39 0.51 -2.68; Zn 68: 0.17 -1.00 3.62; Zn 38: -2.46 0.42 2.95; O 72: 3.37 -1.96 -0.34; O 146: 3.86 1.02 -0.05", "O": "atom 129", "is": "the most changed O within 4 Å", "neighbours_(and_how_many_O_each_metal_has)": "Zn at 1.99 Å (4 O), Zn at 2.01 Å (4 O), Zn at 2.05 Å (4 O), In at 2.17 Å (5 O)", "from_the_defect_Å": 2.59, "in_the_perfect_film": "Zn at 1.93 Å (4 O), Zn at 1.98 Å (4 O), Zn at 2.05 Å (4 O), In at 2.23 Å (6 O)", "moved_from_there_Å": 0.07, "initial-state_shift_in_r²SCAN_eV": 0.64, "of_which_the_change_from_the_perfect_film_eV": 0.64, "absorption_in_the_perfect_film": {"cross-section_in_Mb_at_every_0.5_eV_from_528_eV": {"r²SCAN, whole hole": "0.00 0.00 0.00 0.00 0.00 0.01 0.05 0.12 0.24 0.46 0.73 0.93 0.95 0.98 1.07 1.02 0.91 0.84 0.82 0.77 0.70 0.59 0.49 0.41 0.37 0.39 0.40 0.39 0.35 0.32 0.33 0.33 0.35 0.42 0.49 0.50 0.45 0.39 0.34 0.34 0.36", "r²SCAN, half a hole": "0.00 0.00 0.00 0.00 0.02 0.05 0.10 0.18 0.30 0.47 0.66 0.77 0.83 0.98 1.11 1.16 1.17 1.15 1.06 1.00 0.90 0.78 0.64 0.53 0.51 0.52 0.51 0.46 0.41 0.39 0.37 0.37 0.43 0.52 0.57 0.53 0.48 0.42 0.40 0.40 0.41", "LAK, whole hole": "0.00 0.00 0.00 0.00 0.00 0.02 0.05 0.13 0.26 0.50 0.77 0.93 0.95 1.00 1.06 0.97 0.85 0.79 0.76 0.72 0.66 0.55 0.47 0.40 0.36 0.37 0.38 0.37 0.34 0.31 0.32 0.32 0.35 0.41 0.48 0.49 0.44 0.38 0.33 0.33 0.35"}, "peaks_in_eV_(and_Mb)": {"r²SCAN, whole hole": "535.0 (1.07), 545.2 (0.50)", "r²SCAN, half a hole": "536.1 (1.17), 544.9 (0.57)", "LAK, whole hole": "534.9 (1.07), 545.3 (0.49)"}, "edge_eV": {"r²SCAN, whole hole": 532.02, "r²SCAN, half a hole": 531.83, "LAK, whole hole": 531.96}, "mean_energy_eV": {"r²SCAN, whole hole": 538.47, "r²SCAN, half a hole": 538.62, "LAK, whole hole": 538.41}}, "absorption_with_the_defect": {"cross-section_in_Mb_at_every_0.5_eV_from_528_eV": {"r²SCAN, whole hole": "0.00 0.00 0.00 0.00 0.00 0.01 0.03 0.10 0.23 0.47 0.80 1.04 1.14 1.12 1.16 1.11 0.99 0.93 0.77 0.61 0.52 0.51 0.48 0.40 0.35 0.34 0.33 0.33 0.35 0.34 0.32 0.32 0.34 0.36 0.40 0.41 0.39 0.37 0.34 0.33 0.34", "r²SCAN, half a hole": "0.00 0.00 0.00 0.00 0.01 0.03 0.08 0.16 0.29 0.48 0.70 0.93 1.03 1.10 1.26 1.31 1.36 1.28 1.06 0.84 0.74 0.70 0.62 0.52 0.47 0.43 0.42 0.44 0.42 0.38 0.37 0.38 0.40 0.44 0.47 0.45 0.43 0.39 0.36 0.36 0.39", "LAK, whole hole": "0.00 0.00 0.00 0.00 0.00 0.01 0.04 0.11 0.25 0.52 0.85 1.07 1.15 1.14 1.15 1.05 0.92 0.87 0.72 0.57 0.49 0.48 0.45 0.39 0.34 0.33 0.32 0.31 0.33 0.32 0.31 0.31 0.33 0.35 0.39 0.41 0.39 0.37 0.34 0.32 0.33"}, "peaks_in_eV_(and_Mb)": {"r²SCAN, whole hole": "535.1 (1.16), 545.4 (0.41)", "r²SCAN, half a hole": "536.0 (1.36), 545.0 (0.47)", "LAK, whole hole": "534.9 (1.15), 545.5 (0.41)"}, "edge_eV": {"r²SCAN, whole hole": 532.06, "r²SCAN, half a hole": 531.85, "LAK, whole hole": 532.0}, "mean_energy_eV": {"r²SCAN, whole hole": 538.17, "r²SCAN, half a hole": 538.3, "LAK, whole hole": 538.1}}, "change_from_the_perfect_film_eV": {"edge": {"r²SCAN, whole hole": 0.04, "r²SCAN, half a hole": 0.02, "LAK, whole hole": 0.04}, "mean energy": {"r²SCAN, whole hole": -0.3, "r²SCAN, half a hole": -0.32, "LAK, whole hole": -0.32}}, "run_times": ["r²SCAN ground state, with core levels and field gradients, in VASP, 2 runs (155 to 156 atoms): 663 to 675 s each on 16 vCPUs (AMD EPYC).", "r²SCAN single point with a core hole, and its absorption at that density, in VASP, 2 runs (155 to 156 atoms): 1,366 to 1,621 s each on 16 vCPUs (AMD EPYC, Intel Xeon).", "r²SCAN single point with half a core hole, and its absorption at that density, in VASP, 2 runs (155 to 156 atoms): 1,067 to 1,721 s each on 16 vCPUs (Intel Xeon).", "LAK single point with a core hole, and its absorption at that density, in VASP, 2 runs (155 to 156 atoms): 1,680 to 1,778 s each on 16 vCPUs (AMD EPYC).", "LAK ground state, with core levels and field gradients, in VASP, 2 runs (155 to 156 atoms): 530 to 681 s each on 16 vCPUs (AMD EPYC)."]}